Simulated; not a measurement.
{"step": "Si(CH3)2(N(C(CH3)(NCH3))(CH3))* → Me-amd* + Si(CH3)2*", "abbreviations": {"Me-amd": "N,N'-dimethylacetamidinate, C4H9N2"}, "face": "Cu(111)", "about": "Part of a network of reactions for the thermal atomic layer deposition of Cu on itself. The slab was cut from the crystal at rev-vdW-DF2's lattice (a = 3.608 Å), and is 6.2 Å thick, with its lowest 50% of atoms held. In rev-vdW-DF2's tests of this slab with Cl, CO and an adatom, a finer k-mesh than the energies' moved an energy of adsorption by up to 0.02 eV (1.4%), a wider cell (where the site was the same) by 0.03 eV (2.2%), and more held layers by 0.04 eV (3.0%), where the percentages are of those energies' mean size.", "method": "Plane-wave PAW DFT in our DFT code. rev-vdW-DF2 made the structures and vibrations, from starts that learned potentials proposed, and r²SCAN+rVV10, optB88-vdW and RPBE are single points on those structures. optB88-vdW is close kin to rev-vdW-DF2, so their agreement shows little, and RPBE has no dispersion, so it binds large fragments too weakly. A star marks what is adsorbed. Each fragment is alone in its cell on a clean face, where a film that grows is crowded and rough. Energies are electronic, with no zero-point energy unless they say so. The slab is Cu64, with its lowest 32 atoms held, in a cell of 0.90 nm² by 25 Å, with a dipole correction. Its k-mesh is 2×2 shifted for structures and 4×4 shifted for energies, which are extrapolated from a Gaussian smearing of 0.2 eV. Each energy had a search for lower electronic states. rev-vdW-DF2's also tested for a magnet, and the other methods have spin only where it found one. Wavenumbers are with the slab held still, so by the reduced mass the stretch of a bond to one of its atoms is too low, by up to about half where that atom is much the lighter. Reactants and products are each at their lowest found, and apart, from runs that aren't among those timed here. Atoms count as bonded within 1.22 times the sum of their covalent radii plus 0.1 Å, and hollows of different stacking aren't told apart.", "search": "The learned potential PET-MAD began 18 scans and 40 guesses with the bonds half made, and refined the lowest, which it also tried at 24 other places. Another learned potential climbed from 32 copies of the lowest tops. DFT tried 2 of the lowest paths, and a lower one may exist. Moves between sites and conformers are taken to be faster than the step. One calculator jumped between all these structures, which is the likely cause of any warning on its trajectory's energy.", "known_errors": ["Against 15 barriers of small molecules on Ru, Rh, Ir and NiAl, derived from measurements (three are those of functionals that match molecular beams, one of them RPBE), the mean absolute error was 0.41 eV (46% of the mean size) in rev-vdW-DF2, 0.50 (55%) in r²SCAN+rVV10, 0.35 (39%) in optB88-vdW and 0.16 (18%) in RPBE. On average rev-vdW-DF2 put the 7 from the gas 0.56 eV (77%) too low, the 5 splittings on the surface 0.29 eV (31%) too low and the 3 recombinations 0.28 eV (22%) too high. In rev-vdW-DF2, 29 differences between them of over 0.2 eV (0.87 on average) were 58% off, and 86% had the right sign. So rev-vdW-DF2 missed our pass mark (0.2 eV and 25%, with differences under 50% off and 85% right in sign). RPBE met it. Trends between faces are barely tested. No measured case had a halogen, a precursor or a large ligand, or was on Mo or a silicide.", "A random 162 steps were searched again on PET-MAD alone, about three times as hard and from another seed. In rev-vdW-DF2 its top was over 0.1 eV lower (about 14% of a typical barrier) in 24, and that much higher in 11. Only 10 of the lower ones were converged saddles that lead to the products, and those were at most 0.5 eV lower.", "As a test of the program alone, VASP made r²SCAN+rVV10 single points on the same structures for 1099 steps of smaller fragments without spin. Its barriers differed from our DFT code's by a mean 0.004 eV (0.6% of their mean size), and by at most 0.03."], "outcome": "The top is a saddle that was converged on DFT's forces, with a negative curvature along its mode. DFT relaxations from its two sides gave the structures before and after it. Those could stop at 0.05 eV/Å, so either may be a shelf and no true minimum.", "top_above_the_reactants_eV": {"rev-vdW-DF2": 0.64, "r²SCAN+rVV10": 0.66, "optB88-vdW": 0.67, "RPBE": 0.65, "range": "0.03 eV, 5% of their mean size (0.03 eV without RPBE)"}, "reaction_energy_eV": {"rev-vdW-DF2": 0.56, "r²SCAN+rVV10": 0.5, "optB88-vdW": 0.62, "RPBE": 0.25, "range": "0.37 eV, 77% of their mean size (0.12 eV without RPBE)", "signs": "agree"}, "rates": {"about": "By transition-state theory, at kT/h over the highest in free energy of the top and the two sides, with no tunnelling, diffusion or count of equivalent paths. Where two fragments meet, a constant is per site, and is to be multiplied by both coverages. The adsorbate's atoms vibrate harmonically on a rigid slab, with imaginary modes and those under 50 cm⁻¹ raised to that, which understates the entropy of what is loosely bound.", "°C": [200, 300, 400], "forward": {"rev-vdW-DF2_zero_point_change_to_the_top_eV": -0.06, "rev-vdW-DF2_prefactor_over_the_top_at_300_°C_per_s": "8.1e+12", "log10_rate_constant_per_s": {"rev-vdW-DF2": [6.6, 7.7, 8.5], "r²SCAN+rVV10": [6.4, 7.6, 8.4], "optB88-vdW": [6.4, 7.5, 8.4], "RPBE": [6.6, 7.7, 8.5], "range": [0.2, 0.2, 0.1], "range_without_RPBE": [0.2, 0.2, 0.1]}}, "backward": {"rev-vdW-DF2_zero_point_change_to_the_top_eV": 0.01, "rev-vdW-DF2_prefactor_over_the_top_at_300_°C_per_s": "1.9e+11", "log10_rate_constant_per_s": {"rev-vdW-DF2": [10.3, 10.5, 10.6], "r²SCAN+rVV10": [9.6, 9.9, 10.1], "optB88-vdW": [10.7, 10.8, 10.8], "RPBE": [7.0, 7.7, 8.3], "range": [3.7, 3.1, 2.5], "range_without_RPBE": [1.1, 0.9, 0.7]}}}, "in_rev-vdW-DF2": {"apart": {"Si(CH3)2(N(C(CH3)(NCH3))(CH3))*": "N to 1 Cu; Si to 3 Cu", "Me-amd*": "N to 1 Cu (×2)", "Si(CH3)2*": "Si to 3 Cu"}, "along_the_path": {"before": {"eV_against_the_top_on_the_structures_mesh": -0.64, "parting_N11–Si16_Å": 1.84, "bonded": "N to 1 Cu; Si to 3 Cu"}, "top": {"eV_against_the_top_on_the_structures_mesh": 0.0, "parting_N11–Si16_Å": 2.9, "bonded": "N to 1 Cu (×2); Si to 3 Cu"}, "after": {"eV_against_the_top_on_the_structures_mesh": -0.15, "parting_N11–Si16_Å": 4.14, "bonded": "N to 1 Cu (×2); Si to 3 Cu"}}, "at_the_top": {"bonds_to_the_slab_Å": {"N5–Cu(s)": [1.99], "N11–Cu(s)": [2.01], "Si16–Cu(s)": [2.42, 2.43, 2.44]}, "own_bonds_Å": {"C1–N5": 1.46, "N5–C6": 1.33, "C6–C7": 1.51, "C6–N11": 1.35, "N11–C12": 1.46, "Si16–C17": 1.9, "Si16–C21": 1.9}, "bader_charge_e": -0.21, "bader_charges_e": {"C1": 0.33, "N5": -1.11, "C6": 1.01, "C7": 0.01, "N11": -1.1, "C12": 0.33, "Si16": 1.58, "C17": -0.69, "C21": -0.69}, "work_function_eV": {"clean": 5.02, "with_it": 3.55}, "d_band_centre_of_the_bonded_atoms_when_clean_eV": -2.44, "largest_move_of_a_slab_atom_Å": 0.19, "wavenumbers_cm-1": "95i 49 58 68 85 93 105 123 128 135 150 177 185 193 206 222 235 259 279 299 361 422 522 558 597 621 632 682 716 726 800 839 951 1001 1018 1068 1082 1097 1125 1131 1200 1211 1339 1358 1368 1374 1384 1385 1400 1403 1411 1419 1428 1432 1443 1455 1492 2873 2880 2916 2916 2932 2933 2949 2950 2958 2987 2991 2999 3024 3027 3075", "structure_Å": "C1 0.00 0.00 2.90; H2 1.02 0.30 3.20; H3 -0.56 -0.33 3.79; H4 0.11 -0.88 2.24; N5 -0.70 1.05 2.16; C6 -1.18 2.09 2.82; C7 -0.85 2.31 4.28; H8 -1.75 2.28 4.91; H9 -0.40 3.31 4.41; H10 -0.14 1.58 4.67; N11 -1.97 2.99 2.20; C12 -2.31 4.22 2.91; H13 -3.10 4.75 2.36; H14 -1.44 4.91 2.97; H15 -2.68 4.04 3.94; Si16 -4.52 1.65 1.94; C17 -5.35 2.86 3.17; H18 -4.74 2.98 4.08; H19 -6.30 2.38 3.45; H20 -5.58 3.83 2.73; C21 -3.88 0.29 3.10; H22 -3.52 0.71 4.05; H23 -4.74 -0.37 3.32; H24 -3.10 -0.33 2.64; Cu(s) -0.75 0.87 0.18; Cu(s) -2.03 3.11 0.19; Cu(s) -3.34 0.86 -0.04; Cu(s) -4.59 3.08 -0.02; Cu(s) -5.86 0.87 0.09"}}, "run_times": ["a search for a fragment's poses with the learned potential PET-MAD (88 atoms): 1,026 s on 16 vCPUs (Intel Xeon).", "a search for a step's saddles with the learned potential PET-MAD (88 atoms): 798 s on 16 vCPUs (AMD EPYC).", "rev-vdW-DF2 search for a saddle and its ends in our DFT code, with the learned potential PET-MAD choosing the steps (88 atoms): 2,740 s on 16 vCPUs (Intel Xeon).", "rev-vdW-DF2 relaxation of a slab in our DFT code (64 atoms): 33 s on 16 vCPUs (AMD EPYC).", "rev-vdW-DF2 single point on a slab in our DFT code, with a search for lower electronic states, 3 runs (64 to 88 atoms): 22 to 424 s each on 16 vCPUs (AMD EPYC, Intel Xeon).", "r²SCAN+rVV10 single point on a slab in our DFT code, with a search for lower electronic states, 2 runs (64 to 88 atoms): 200 to 210 s each on 16 vCPUs (AMD EPYC).", "optB88-vdW single point on a slab in our DFT code, with a search for lower electronic states, 2 runs (64 to 88 atoms): 73 to 149 s each on 16 vCPUs (AMD EPYC, Intel Xeon).", "RPBE single point on a slab in our DFT code, with a search for lower electronic states, 2 runs (64 to 88 atoms): 50 to 188 s each on 16 vCPUs (AMD EPYC, Intel Xeon).", "searches for saddles and their ends with a learned potential, and not DFT (88 atoms): 36 s on one shared H100.", "rev-vdW-DF2 force constants of an adsorbate by finite differences in our DFT code, 4 runs (88 atoms): 588 to 1,089 s each on 16 vCPUs (AMD EPYC, Intel Xeon)."]}